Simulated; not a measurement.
{"formula": "Ba5P9", "space_group": "Fdd2", "property": "surface energy and work function", "of": {"face": "(1 0 0)", "termination": "P, with P at 0.14 Å, P at 0.26 Å and P at 1.17 Å beneath it as cut"}, "method": {"name": "r²SCAN+rVV10 on a slab", "program": "dft", "known_error": "In our r²SCAN tests, work functions were 0.2 eV too low on average and up to 0.7 (37 faces of 16 crystals), and five elements' mean surface energies within 21% of measurement; compounds' are untested."}, "notes": ["The surface stress is rough: in our test on one face of a metal, it went from 0.8 to 1.9 N/m with the mesh and the thickness.", "The cut breaks 16.4 Ba–P (3.13 to 3.43 Å) and 2.1 P–P (2.20 Å) bonds per nm², besides 2.1 Ba–P (3.83 Å) contacts, for the two new faces together.", "The slab is bare and stoichiometric. A learned potential (PET-OMat) chose its cut and starting positions, from which r²SCAN+rVV10 relaxed it. A reconstruction may have been missed, and no other thickness was tried."], "structure": {"cell": {"a": 15.687, "b": 18.969, "c": 10.256}, "sites": [["Ba", "8a", 0, 0, 0], ["Ba", "16b", 0.0125, 0.1828, 0.7677], ["Ba", "16b", 0.0155, 0.1088, 0.3641], ["P", "8a", 0, 0, 0.6165], ["P", "16b", 0.04, 0.3238, 0.5917], ["P", "16b", 0.0979, 0.1754, 0.0594], ["P", "16b", 0.1058, 0.2394, 0.491], ["P", "16b", 0.1145, 0.0284, 0.73]], "relaxed_in": "r²SCAN+rVV10", "starting_structure": "a measured one from the Crystallography Open Database", "slab": {"atoms": 56, "thickness_A": 15.7, "surface_cell": {"a": 10.26, "b": 10.78, "gamma": 118.4}}}, "values": {"surface_energy_J_per_m2": 0.71, "work_function_eV": 4.17, "tensile_surface_stress_averaged_over_directions_N_per_m": 0.4, "outer_atoms_move_out_from_slab_middle_A": {"P": -0.55}}, "ground_state": {"method": "r²SCAN+rVV10", "program": "dft", "energy_above_hull_meV_per_atom": 0, "magnetic_order": "none"}, "run_times": {"this_property": ["The learned potential PET-OMat, first guess at the structure, which DFT may not use (28 atoms): 13 s on 4 vCPUs (Intel Xeon).", "The learned potential PET-OMat, screening and relaxations of candidate slabs, 3 runs (at most 112 atoms): from 2.2 min (1 face) to 8.9 min (13 faces) on 16 vCPUs, summing to 16 min.", "r²SCAN+rVV10 relaxation in a fixed cell, 4 runs (56 atoms, 16 k-points, cell with vacuum): from 83 s to 2.5 min (both of those: 7 steps) on 16 vCPUs, summing to 7.3 min.", "r²SCAN+rVV10 single point, 7 runs: from 50 s (28 atoms, 252 k-points) to 2.9 min (56 atoms, 36 k-points, cell with vacuum) on 16 vCPUs, summing to 14 min.", "Together these used 9.9 vCPU-hours.", "These runs were for 4 cuts of its faces together."]}}